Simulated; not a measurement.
{"material": "amorphous SiO₂/largely crystalline HfO₂ with an oxide layer of 75% Nb and 25% Ge", "family": "dipole layers between amorphous silica and largely crystalline hafnia", "design": {"dopant": "Ge", "codopant": "Nb", "share": 75}, "added_cations_1e14_per_cm2": {"Ge": 1.81, "Nb": 5.44}, "method": "Learned potentials made this structure. NEP89 quenched the two films, and PET-MAD relaxed them, and then, with every mass set to 25 u, melted the middle of the stack at 5000 K, held it at 3200 K for 4.5 ps, cooled it to 1400 K in 9 ps and then to 100 K, and relaxed it. r²SCAN at 500 eV (PAW, Γ point, dipole correction) then relaxed it for up to 12 steps, towards 0.12 eV/Å. Atoms tagged 0 stayed where the potentials put them, and those tagged 2 moved as one body. The undoped stacks' and crystalline oxides' values were calculated beforehand in the DFT code, with the same PAW files. A threshold shift is the vacuum step of a blank, which is the same stack with a layer of HfO₂, less this stack's.", "check_against_measurements": "This method missed its check: for six elements, differences between mean shifts were 0.32 V off, where 0.25 was allowed and predicting no change gives 0.44. That supports a large change's direction, and not its size. The other quantities are unchecked. No measured shift was compared for Ge. No measured shift was compared for Nb.", "limits": "There is no silicon channel, gate metal or fixed charge, and the layer was put at the interface by hand. The potentials have no explicit long-range electrostatics. PET-MAD's energies favour large dipoles more than r²SCAN's do, so it probably exaggerates differences between layers. The slab's free faces can set its gap. The melt's height is fixed by an assumed volume for each oxide, which the added thickness mostly repeats.", "note": "This is one small glass. Its step scatters from glass to glass by 0.6 to 1.2 V, depending on the layer, so only the mean of many is a prediction. A state's shares are as the DFT code divides it among the atoms, and another division would give other shares.", "zero_of_the_shifts": "The blank only adds HfO₂ to HfO₂, which should shift nothing, yet its vacuum step lies 0.26 ± 0.05 V from that of the stack with no layer, for an unknown cause. So the zero of these shifts is unsure by about that much, and those from the blank were mostly more negative than the measured ones. This layer's mean shift is negative from the blank and positive from the stack with no layer, so the calculation doesn't show which way it moves a threshold.", "threshold_shift_of_all_cells_V": {"mean": -0.16, "standard_error": 0.061, "cells": 126, "mean_from_the_stack_with_no_layer": 0.1}, "r2SCAN": {"vacuum_step_hafnia_less_silica_eV": -1.754, "slab_gap_eV": 3.457, "highest_filled_state_shares": {"O": 0.95, "Si": 0.0, "Hf": 0.04, "Nb": 0.01, "Ge": 0.0}, "lowest_empty_state_shares": {"O": 0.32, "Si": 0.0, "Hf": 0.05, "Nb": 0.63, "Ge": 0.0}, "threshold_shift_V": 0.778, "largest_force_left_eV_per_angstrom": 0.256, "dopants": {"Ge": {"effective_coordination_number": 4.34, "oxygen_bond_angstrom": 1.789, "share_of_its_oxygens_on_Si": 0.22, "share_of_its_oxygens_on_Hf": 0.67}, "Nb": {"effective_coordination_number": 4.61, "oxygen_bond_angstrom": 1.906, "share_of_its_oxygens_on_Si": 0.12, "share_of_its_oxygens_on_Hf": 0.72}}, "Si_O_Si_bridges": 45, "oxygens_on_one_Si": 6, "O_O_bonds": 0}, "structure_from_the_learned_potentials": {"cell_angstrom": [10.5, 10.5, 30.0], "elements": "O O O O O O Si O Si Si Si O O O O O Si Si Si O O O O O O Si Si Si O O O Si O O O O Si O O O O Si O O O O Si Si O O Si Si O O Si O O O O O Si Si Si Si O O O Si O O O Si O O Hf O O Hf O Hf O O O Hf O Hf O O O O Hf O Hf Hf Hf Hf O O O O O O Hf O O O Hf O Hf O O O O Hf O O Hf Hf O O O Hf O O Hf O Hf O O O Hf Hf O O O Hf Hf O O O O Hf O O O O O O O O O Nb O O O Nb Nb Ge O O O O Nb Nb Ge Nb O O O O O", "tags": "101110011011010001010010011000100001011110010000100011110011111001010101211122122221221112212111211211222111121122221212211221122111221221112221111111111111111111111111111", "positions_angstrom": [[7.772, 2.491, 10.26], [5.072, 6.774, 6.778], [6.195, 5.619, 9.864], [7.908, 4.535, 11.867], [0.44, 8.432, 12.295], [7.881, 7.636, 6.44], [1.552, 8.604, 6.783], [7.035, 8.078, 11.169], [4.562, 5.618, 9.891], [4.148, 9.952, 6.616], [8.145, 0.6, 13.196], [4.296, 7.106, 10.405], [2.979, 3.093, 6.685], [3.07, 2.738, 12.487], [3.766, 5.393, 8.508], [9.77, 1.144, 8.872], [4.413, 2.364, 6.916], [6.701, 9.656, 11.08], [8.202, 1.289, 9.276], [3.963, 4.464, 10.8], [1.189, 4.68, 8.267], [5.832, 3.13, 6.608], [1.462, 0.588, 12.405], [2.469, 7.542, 7.648], [9.342, 5.638, 5.719], [1.564, 7.505, 11.501], [2.982, 1.133, 12.244], [9.357, 4.074, 6.166], [6.7, 7.83, 8.632], [0.802, 9.751, 7.647], [1.076, 6.809, 10.112], [0.252, 5.694, 9.128], [4.373, 0.968, 6.068], [9.897, 6.681, 8.127], [2.63, 5.498, 6.184], [8.576, 6.51, 10.268], [3.447, 0.871, 9.07], [8.05, 2.178, 12.854], [0.448, 9.946, 10.272], [5.733, 3.028, 12.022], [9.67, 6.141, 12.754], [7.42, 2.819, 6.888], [1.883, 1.278, 8.886], [9.478, 10.496, 12.54], [0.444, 3.66, 6.078], [4.423, 2.023, 8.505], [1.805, 4.212, 6.81], [0.62, 0.262, 8.886], [6.889, 10.336, 12.54], [3.784, 10.035, 8.208], [9.432, 7.019, 6.587], [6.34, 7.835, 7.055], [3.761, 0.568, 13.58], [10.164, 4.728, 10.338], [7.088, 6.992, 9.963], [2.706, 8.691, 11.366], [8.34, 2.939, 5.48], [7.462, 1.465, 7.822], [5.124, 9.583, 10.757], [3.521, 0.908, 10.719], [4.29, 3.762, 12.206], [9.128, 5.464, 11.382], [4.293, 8.353, 11.43], [3.541, 6.37, 7.233], [8.438, 3.956, 7.564], [7.597, 10.433, 9.97], [2.795, 9.296, 5.91], [7.321, 3.062, 11.715], [5.598, 9.187, 6.49], [10.352, 7.499, 18.11], [0.24, 7.899, 6.044], [0.37, 10.016, 11.888], [7.758, 2.903, 22.502], [8.78, 2.878, 18.925], [2.577, 6.557, 20.304], [7.739, 3.482, 16.272], [7.757, 9.904, 22.502], [3.919, 1.15, 22.999], [6.377, 1.0, 20.58], [1.254, 6.399, 24.094], [7.801, 1.152, 24.459], [10.286, 6.401, 22.7], [10.285, 2.9, 22.702], [7.492, 2.813, 20.416], [2.548, 4.649, 24.47], [1.254, 2.899, 24.094], [8.162, 5.745, 18.543], [3.512, 2.94, 18.829], [8.903, 1.224, 20.878], [7.801, 4.651, 24.457], [6.508, 2.898, 24.089], [2.757, 7.629, 18.249], [9.171, 4.65, 22.986], [2.321, 2.748, 20.443], [7.043, 5.53, 16.59], [7.399, 9.769, 20.359], [0.108, 1.149, 24.515], [1.875, 5.027, 14.769], [9.006, 9.856, 19.16], [5.362, 1.148, 24.52], [0.688, 3.007, 19.375], [4.455, 6.243, 19.329], [1.254, 9.898, 24.095], [0.107, 4.65, 24.516], [2.508, 6.402, 22.513], [3.406, 4.578, 20.83], [7.53, 6.255, 20.383], [8.91, 5.954, 15.697], [1.367, 8.459, 17.074], [10.284, 9.899, 22.703], [1.101, 8.233, 20.606], [3.718, 1.156, 20.736], [5.032, 9.899, 22.707], [6.508, 6.398, 24.088], [2.548, 1.152, 24.471], [5.361, 8.148, 24.52], [10.0, 4.663, 18.899], [9.171, 1.15, 22.987], [1.161, 0.972, 20.608], [2.506, 2.904, 22.511], [7.759, 6.403, 22.502], [4.894, 8.132, 18.573], [8.139, 0.636, 14.824], [2.549, 8.151, 24.468], [3.92, 8.149, 22.997], [8.916, 7.96, 20.769], [5.627, 7.795, 14.746], [5.361, 4.649, 24.519], [7.8, 8.15, 24.456], [6.017, 2.721, 18.967], [2.379, 9.861, 20.324], [10.125, 1.232, 19.216], [0.107, 8.148, 24.516], [5.032, 2.899, 22.707], [2.572, 2.271, 15.755], [6.508, 9.898, 24.089], [9.172, 8.149, 22.986], [8.92, 4.681, 20.844], [6.168, 9.978, 18.647], [6.284, 4.631, 20.496], [5.032, 6.398, 22.705], [3.919, 4.649, 22.998], [2.506, 9.905, 22.512], [0.965, 5.575, 19.82], [0.922, 9.848, 18.631], [6.396, 7.959, 20.104], [7.848, 8.149, 14.383], [4.309, 4.845, 13.397], [4.756, 1.252, 17.065], [6.316, 5.958, 14.882], [5.072, 9.632, 15.509], [8.85, 2.12, 15.799], [2.374, 9.972, 16.121], [0.445, 4.231, 17.121], [2.164, 6.396, 12.505], [1.273, 3.529, 15.633], [9.383, 7.162, 14.433], [10.19, 8.494, 19.518], [4.888, 7.994, 12.877], [5.949, 7.409, 17.062], [9.806, 1.329, 17.133], [0.333, 7.96, 15.37], [5.007, 0.988, 18.928], [3.794, 0.448, 15.535], [3.098, 5.995, 13.927], [4.83, 4.327, 19.103], [3.683, 8.272, 20.866], [3.67, 7.134, 15.071], [5.359, 4.71, 17.417], [10.253, 2.809, 14.732], [3.713, 9.986, 18.794]]}, "structure_after_r2SCAN": {"cell_angstrom": [10.5, 10.5, 30.0], "elements": "O O O O O O Si O Si Si Si O O O O O Si Si Si O O O O O O Si Si Si O O O Si O O O O Si O O O O Si O O O O Si Si O O Si Si O O Si O O O O O Si Si Si Si O O O Si O O O Si O O Hf O O Hf O Hf O O O Hf O Hf O O O O Hf O Hf Hf Hf Hf O O O O O O Hf O O O Hf O Hf O O O O Hf O O Hf Hf O O O Hf O O Hf O Hf O O O Hf Hf O O O Hf Hf O O O O Hf O O O O O O O O O Nb O O O Nb Nb Ge O O O O Nb Nb Ge Nb O O O O O", "tags": "101110011011010001010010011000100001011110010000100011110011111001010101211122122221221112212111211211222111121122221212211221122111221221112221111111111111111111111111111", "positions_angstrom": [[7.788, 2.485, 10.261], [5.072, 6.774, 6.778], [6.164, 5.58, 9.867], [7.894, 4.472, 11.857], [0.399, 8.389, 12.259], [7.881, 7.636, 6.44], [1.552, 8.604, 6.783], [7.083, 8.024, 11.153], [4.534, 5.562, 9.901], [4.148, 9.952, 6.616], [8.243, 0.55, 13.175], [4.25, 7.059, 10.364], [2.979, 3.093, 6.685], [3.104, 2.591, 12.576], [3.766, 5.393, 8.508], [9.77, 1.144, 8.872], [4.413, 2.364, 6.916], [6.726, 9.605, 11.112], [8.202, 1.289, 9.276], [3.928, 4.395, 10.809], [1.189, 4.68, 8.267], [5.832, 3.13, 6.608], [1.577, 0.45, 12.414], [2.469, 7.542, 7.648], [9.342, 5.638, 5.719], [1.54, 7.443, 11.514], [3.093, 0.976, 12.212], [9.357, 4.074, 6.166], [6.7, 7.83, 8.632], [0.802, 9.751, 7.647], [1.061, 6.772, 10.117], [0.252, 5.694, 9.128], [4.373, 0.968, 6.068], [9.897, 6.681, 8.127], [2.63, 5.498, 6.184], [8.544, 6.409, 10.198], [3.447, 0.871, 9.07], [7.991, 2.112, 12.879], [0.538, 9.9, 10.238], [5.713, 2.946, 11.985], [9.818, 5.99, 12.546], [7.42, 2.819, 6.888], [1.883, 1.278, 8.886], [9.53, 10.57, 12.346], [0.444, 3.66, 6.078], [4.423, 2.023, 8.505], [1.805, 4.212, 6.81], [0.62, 0.262, 8.886], [6.992, 10.215, 12.587], [3.784, 10.035, 8.208], [9.432, 7.019, 6.587], [6.34, 7.835, 7.055], [4.025, 0.275, 13.331], [10.144, 4.628, 10.23], [7.068, 6.948, 9.938], [2.717, 8.589, 11.462], [8.34, 2.939, 5.48], [7.462, 1.465, 7.822], [5.127, 9.477, 10.921], [3.592, 0.877, 10.683], [4.284, 3.671, 12.202], [9.105, 5.329, 11.261], [4.296, 8.204, 11.499], [3.541, 6.37, 7.233], [8.438, 3.956, 7.564], [7.553, 10.436, 9.977], [2.795, 9.296, 5.91], [7.308, 2.993, 11.73], [5.598, 9.187, 6.49], [10.988, 6.674, 17.555], [0.24, 7.899, 6.044], [0.42, 9.979, 11.845], [8.281, 2.089, 21.973], [9.217, 2.01, 18.21], [3.073, 5.769, 19.782], [8.212, 3.078, 15.924], [8.281, 9.09, 21.974], [4.443, 0.336, 22.47], [6.901, 0.267, 20.108], [1.777, 5.585, 23.565], [8.325, 0.338, 23.93], [10.809, 5.587, 22.172], [10.808, 2.086, 22.174], [8.038, 2.039, 19.856], [3.072, 3.835, 23.942], [1.778, 2.085, 23.566], [8.628, 5.042, 18.075], [3.992, 2.195, 18.368], [9.411, 0.416, 20.323], [8.324, 3.837, 23.928], [7.032, 2.084, 23.56], [3.262, 6.925, 17.96], [9.695, 3.836, 22.458], [2.782, 2.001, 19.929], [7.426, 4.93, 16.132], [7.951, 9.026, 19.841], [0.631, 0.335, 23.986], [1.86, 4.713, 14.608], [9.515, 9.012, 18.612], [5.885, 0.334, 23.991], [1.096, 2.222, 18.924], [5.005, 5.488, 18.907], [1.778, 9.084, 23.566], [0.631, 3.836, 23.988], [3.031, 5.589, 21.984], [3.929, 3.788, 20.335], [7.981, 5.508, 19.891], [9.257, 5.654, 15.399], [2.017, 7.725, 16.503], [10.807, 9.085, 22.175], [1.6, 7.385, 20.143], [4.247, 0.394, 20.241], [5.556, 9.085, 22.178], [7.032, 5.584, 23.559], [3.072, 0.338, 23.943], [5.884, 7.334, 23.991], [10.446, 3.89, 18.408], [9.695, 0.336, 22.458], [1.722, 0.192, 20.114], [3.03, 2.09, 21.983], [8.282, 5.589, 21.973], [5.34, 7.449, 18.248], [8.447, 0.424, 14.774], [3.072, 7.338, 23.94], [4.444, 7.335, 22.469], [9.455, 7.131, 20.238], [6.041, 7.327, 14.525], [5.885, 3.835, 23.991], [8.324, 7.337, 23.928], [6.525, 1.984, 18.481], [2.861, 9.031, 19.817], [10.711, 0.35, 18.692], [0.63, 7.334, 23.988], [5.556, 2.085, 22.178], [2.995, 1.867, 15.396], [7.032, 9.084, 23.56], [9.695, 7.335, 22.458], [9.427, 3.82, 20.279], [6.642, 9.24, 18.219], [6.804, 3.844, 20.013], [5.556, 5.584, 22.177], [4.443, 3.835, 22.47], [3.03, 9.091, 21.984], [1.536, 4.714, 19.199], [1.435, 9.032, 18.218], [6.916, 7.22, 19.68], [8.002, 7.894, 14.226], [4.296, 4.756, 13.388], [5.202, 0.672, 16.718], [6.679, 5.459, 14.436], [5.361, 9.132, 15.17], [9.436, 1.684, 15.813], [2.716, 9.526, 15.845], [0.513, 3.222, 16.533], [2.11, 6.286, 12.479], [1.589, 2.927, 15.036], [9.605, 6.94, 14.207], [10.734, 7.65, 18.961], [4.858, 7.583, 12.874], [6.304, 6.806, 16.63], [10.564, 0.474, 16.684], [0.649, 7.641, 14.976], [5.494, 0.267, 18.553], [4.14, -0.017, 15.266], [3.024, 5.842, 13.886], [5.327, 3.576, 18.626], [4.234, 7.502, 20.362], [3.512, 6.87, 15.188], [5.756, 4.018, 16.929], [10.597, 2.058, 14.282], [4.196, 9.265, 18.298]]}, "run_times": ["melt and quench of 2 cells with the learned potential PET-MAD, 64 runs (171 atoms): 3,231 to 6,951 s each on 4 vCPUs (AMD EPYC).", "r²SCAN relaxation, 127 runs (171 atoms): 97 to 907 s each on 16 vCPUs (AMD EPYC, Intel Xeon).", "HSE06 single point, 4 runs (171 atoms): 388 to 1,281 s each on 16 vCPUs (AMD EPYC, Intel Xeon)."]}